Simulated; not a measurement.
{"formula": "AgCu2RuF8", "space_group": "P-1", "property": "relaxed structure and formation energy", "method": {"name": "r²SCAN+U (U = 3 eV on Cu)", "program": "dft", "known_error": "On oxides, oxysalts and halides of mono- and divalent Cu in our tests, each left out of the fit of its elements' energies, it missed measured formation enthalpies by 0.02 eV per atom on average. Its competing phases and elements may have used one too. Put on one zero, their energies agreed within 0.13 meV per atom in nine of ten, but about one magnetic run in fifty ended in another state."}, "notes": ["A learned potential took the relaxation's first steps, and DFT finished it. No distortion of lower symmetry was looked for, except any that an order of spins or orbitals brings, so the crystal may be unstable against one.", "The hull is built from a list of measured and predicted phases of these elements, in the same method. Most of those were relaxed by a learned potential and then loosely by DFT, which in a few left the potential's cell as it was.", "The energies of the metals with a U, and of O₂, F₂ and Cl₂, each have a shift that is fitted to measured formation enthalpies.", "A label such as F1 counts that element's sites, in the structure's order.", "The formation energy is relative to fcc Ag, Cu's fitted energy, hcp Ru and F₂'s fitted energy.", "Our list of phases has no other structure of this formula, so none was compared.", "Its gap is called direct or indirect in the zone of the magnetic cell, which is twice as large as the crystal's primitive cell and folds its bands.", "The calculation leaves out spin–orbit coupling, which is strong on Ru, and can change or remove the moments, and with them the order and any gap.", "r²SCAN+U can choose the wrong magnetic order, or give one to a crystal that really has none.", "Where Cu is beyond divalent, the gap and the moments can be false: r²SCAN with a U gave both to LaCuO₃, whose films are paramagnetic metals (Wang et al., arXiv:2504.07369, 2025)."], "caution": "Some of these results are doubtful; see the notes after them.", "structure": {"cell": {"a": 4.799, "b": 4.817, "c": 6.925, "alpha": 82.34, "beta": 81.55, "gamma": 85.4}, "sites": [["Ag", "1a", 0, 0, 0], ["Cu", "2i", 0.4723, 0.4798, 0.2353], ["Ru", "1b", 0, 0, 0.5], ["F", "2i", 0.2139, 0.8012, 0.7058], ["F", "2i", 0.2604, 0.8409, 0.2798], ["F", "2i", 0.2501, 0.3134, 0.4687], ["F", "2i", 0.3018, 0.3536, 0.989]], "relaxed_in": "r²SCAN+U (U = 3 eV on Cu)", "before_relaxation": {"source": "a calculated one from the Alexandria database", "space_group": "P-1", "cell": {"a": 4.888, "b": 4.915, "c": 7.097, "alpha": 83.33, "beta": 83.27, "gamma": 86.75}, "sites": [["Ag", "1a", 0, 0, 0], ["Cu", "2i", 0.4678, 0.4722, 0.2323], ["Ru", "1b", 0, 0, 0.5], ["F", "2i", 0.1973, 0.7939, 0.7046], ["F", "2i", 0.2261, 0.8217, 0.2927], ["F", "2i", 0.2685, 0.2904, 0.466], ["F", "2i", 0.318, 0.3288, 0.9835]]}}, "values": {"formation_energy_eV_per_atom": -1.722, "energy_above_hull_meV_per_atom": 57, "band_gap_eV": 0.52, "gap_is_direct": true, "least_direct_gap_eV": 0.52, "density_g_per_cm3": 5.17, "volume_Å3_per_atom": 13.05, "magnetic_order": "antiferromagnetic", "kind_of_order_is_decided_in_this_method": false, "net_moment_μB_per_formula_unit": 0.0, "dimensions_of_bonding": 3, "is_polar": false, "nearest_neighbours_Å": {"Cu–F": 1.88, "Ru–F": 1.97, "Ag–F": 2.31}, "neighbours": {"Ag": "6 F (2 at 2.31, 2 at 2.42 and 2 at 2.46 Å)", "Cu": "5 F at 1.88 to 2.17 Å", "Ru": "6 F (2 at 1.97, 2 at 1.98 and 2 at 2.02 Å) [RuF₆ octahedron, angles 87 to 93°]", "F1 and F2": "1 Ru at 1.98 to 2.02 Å, 1 Cu at 1.98 to 1.99 Å (Ru–F–Cu 137 to 146°) and 1 Ag at 2.42 to 2.46 Å", "F3": "1 Cu at 1.92 Å and 1 Ru at 1.97 Å (Cu–F–Ru 129°)", "F4": "2 Cu at 1.88 and 2.17 Å and 1 Ag at 2.31 Å"}, "shortest_distances_of_other_pairs_Å": {"Cu–Cu": 3.21, "Ag–Ru": 3.46, "Cu–Ru": 3.51, "Ag–Cu": 3.63}, "lowest_mixture_of_other_formulas": [{"formula": "CuF2", "space_group": "P2_1/c", "share_of_atoms": 0.438, "formation_energy_eV_per_atom": -1.878, "structure_is_from": "the Materials Project"}, {"formula": "Ag2RuF6", "space_group": "P4_2/mnm", "share_of_atoms": 0.375, "formation_energy_eV_per_atom": -1.683, "structure_is_from": "OQMD"}, {"formula": "CuRuF6", "space_group": "P-1", "share_of_atoms": 0.167, "formation_energy_eV_per_atom": -1.959, "structure_is_from": "OQMD"}, {"formula": "Ru", "share_of_atoms": 0.021}], "energy_above_that_mixture_meV_per_atom": 57}, "notes_on_the_results": {"notes": ["Through its 6 F, Ag shares edges with 2 Ru, and corners with 8 Cu. Through its 5 F, Cu shares an edge with 1 Cu, and corners with 4 Ag and 3 Ru. Through its 6 F, Ru shares edges with 2 Ag, and corners with 6 Cu.", "The magnetic order is undecided, since the lowest states are too close to rank with confidence.", "The gap depends on the order: in r²SCAN+U and on the same k-points, another state, with a net moment of 3.0 μB per formula unit, has a gap that is 0.08 eV narrower.", "Occupations of the d shells' natural orbitals, out of 1 for each spin, with U = 3 eV on Cu: Cu, majority 1.00 × 2, 0.99 × 3 and minority 1.00 × 2, 0.99 × 2, 0.28.", "The electrons with a U may settle in several states, and this is the lowest that a search found in this cell.", "The crystal has moments on Ru, which has no U, and in our tests on such compounds the gap in r²SCAN+U was typically a third of HSE06's."]}, "run_times": {"relaxation_and_ground_state": ["The learned potential PET-MAD, first guess at the structure, which DFT may not use (12 atoms): 14 s on 4 vCPUs (AMD EPYC).", "r²SCAN+U single point, 5 runs: from 18 s (12 atoms, 126 k-points, light settings) to 33 s (12 atoms, 64 k-points, spin-polarised) on 4 vCPUs, summing to 2.4 min.", "r²SCAN+U single point, 27 runs (spin-polarised): from 11 s (12 atoms, 126 k-points, light settings) to 64 s (24 atoms, 144 k-points) on 16 vCPUs (AMD EPYC), summing to 12 min.", "r²SCAN+U search for the lowest filling of the orbitals, 2 runs (spin-polarised, light settings): 54 s (24 atoms, 9 k-points) and 61 s (12 atoms, 18 k-points) on 4 vCPUs (Intel Xeon).", "r²SCAN+U relaxation (12 atoms, 120 k-points, spin-polarised, 11 steps): 45 s on 16 vCPUs (AMD EPYC).", "r²SCAN+U single point with band energies, 2 runs (24 atoms, 144 k-points, spin-polarised): 51 s (bands at 14 k-points) and 96 s (bands at 227 k-points) on 16 vCPUs (AMD EPYC).", "Together these used 4.3 vCPU-hours."]}}